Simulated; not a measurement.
{"formula": "AgGaO2", "space_group": "R3m", "property": "elastic stiffness", "method": {"name": "r²SCAN, from the stresses under small strains with the atoms relaxed, at 0 K", "program": "dft", "known_error": "In our tests of r²SCAN on semiconductors and insulators without moments, the bulk modulus was typically 6% from the measured one (167 crystals), and the shear modulus 4%, mostly too high (57)."}, "notes": ["The remaining notes are on the crystal's structure and ground state.", "r²SCAN puts Cu's and Ag's filled d levels too high, so such a compound's gap is typically 0.8 to 1.5 eV too narrow, and can close."], "caution": "Some of these results are doubtful; see the notes after them.", "structure": {"cell": {"a": 2.959, "c": 18.361}, "sites": [["Ag", "3a", 0, 0, 0], ["Ga", "3a", 0, 0, 0.162], ["O", "3a", 0, 0, 0.4366], ["O", "3a", 0, 0, 0.8821]], "relaxed_in": "r²SCAN", "starting_structure": "a calculated one from the Alexandria database"}, "values": {"bulk_modulus_GPa": null, "shear_modulus_GPa": null, "young_modulus_GPa": null, "poisson_ratio": null, "elastically_stable": null, "elastic_constants_GPa": null, "density_g_per_cm3": 7.5}, "ground_state": {"method": "r²SCAN", "program": "dft", "energy_above_hull_meV_per_atom": 81, "magnetic_order": "none"}, "notes_on_the_results": {"notes": ["A strain of about 1% moves atoms by up to 0.65 Å, and that cell ends about 34 meV per atom below the relaxed crystal. So the crystal is unstable, or only a small barrier keeps it from a lower structure, and there are no reliable elastic constants. Atoms of the site Ag move furthest, one of them roughly along [120], under the strain ε₃ = +1%, ε₄ = −1.5% (x along a and y in the plane of a and b).", "A linear fit to the stresses all the same gives, in GPa, C₁₁ = 82.8, C₁₂ = 186, C₁₃ = 40.7, C₃₃ = 340, C₄₄ = −242, C₁₄ = 141 (atoms relaxed under strains of about 1%, x along a and y in the plane of a and b). By those the crystal would be mechanically unstable, but such a fit can't show that it is. These numbers may be far off, and don't count as results.", "That fit includes the lower structure's stress, so its numbers aren't this crystal's.", "The remaining notes are on the crystal's structure and ground state.", "The crystal lies 81 meV per atom above another structure of this formula, one from the Materials Project in space group P6_3/mmc."]}, "run_times": {"this_property": ["r²SCAN relaxation in a fixed cell for the elastic constants, 4 runs (4 atoms, 1,323 k-points, 7 steps): 28 to 43 s each on 16 vCPUs (Intel Xeon), summing to 2.4 min."]}}